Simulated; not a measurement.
{"formula": "TiRu", "space_group": "Pm-3m", "property": "relaxed structure and ground state", "method": {"name": "r²SCAN-L", "program": "VASP 6.6.1", "in_general": "The crystal is relaxed with density functional theory in VASP, a plane-wave PAW code, using r²SCAN-L, a meta-GGA functional that takes the density's Laplacian in place of the orbitals' kinetic energy, with spin. DFT starts from a learned potential's guess (PET-MAD or PET-OMat) where that lies near the starting structure, and from the starting structure too where the guess goes far. A few collinear magnetic orders are tried wherever a moment survives, and the relaxation keeps the starting symmetry unless such an order lowers it. All this is at 0 K, for perfectly ordered crystals, without zero-point energy, spin–orbit coupling, a Hubbard U or long-range dispersion forces. VASP gives the energies, forces and stresses, and our own optimiser moves the atoms and the cell, with the stress corrected for the finite cutoff. With moments it converges badly in VASP at these settings. In our tests on 16 small magnets a tenth of its runs failed, and only four crystals had a result after four or more hours on 16 CPUs. Four elements that it doesn't take here converged in it to energies that seem too low by over 0.1 eV per atom, and a compound could do the same.", "caveats": ["In our tests this functional took one or more elements, which it isn't run on, to energies that seem too low by over 0.1 eV per atom. A compound could do the same."]}, "values": {"volume_Å3_per_atom": 14.55, "density_g_per_cm3": 8.5, "formation_energy_eV_per_atom": -0.781, "band_gap_eV": 0.0, "magnetic_order": "none"}, "structure": {"cell": {"a": 3.076}, "sites": [["Ti", "1a", 0, 0, 0], ["Ru", "1b", 0.5, 0.5, 0.5]], "relaxed_in": "r²SCAN-L", "starting_structure": "a measured one from the Crystallography Open Database", "before_relaxation": {"space_group": "Pm-3m", "cell": {"a": 3.07}, "sites": [["Ti", "1a", 0, 0, 0], ["Ru", "1b", 0.5, 0.5, 0.5]]}}, "measured": ["Measured at an unlisted temperature: a = 3.070 Å (Russian Metallurgy, page 155, 1973; COD 1537946). The relaxed volume is 0.6% larger."], "notes_on_the_results": {"notes": ["Relaxed TiRu: space group Pm-3m, 2 atoms in the primitive cell, 14.55 Å³ per atom, 8.50 g/cm³", "Neighbours: Ti has 8 Ru at 2.66 Å and 6 Ti at 3.08 Å. Ru has 8 Ti at 2.66 Å and 6 Ru at 3.08 Å.", "Formation energy: −0.781 eV per atom, from hcp Ti (space group P6_3/mmc) and hcp Ru (space group P6_3/mmc).", "Magnetism: no moments. No lower state came from starting with parallel spins.", "Band gap (r²SCAN-L): none, so it is a metal. Its electrons could fill whole bands, but these overlap the next by at least 1.58 eV. The density of states at the Fermi level, averaged over about 0.1 eV, is 0.25 per eV per atom."]}, "run_times": {"this_calculation": ["VASP, r²SCAN-L single point, 3 runs (2 atoms, light settings): from 31 s (1,372 k-points) to 80 s (1,372 k-points, spin-polarised) on 4 vCPUs, summing to 2.5 min.", "The learned potential PET-OMat, finite-difference Hessian to precondition DFT's relaxation, 2 runs (2 atoms): 7 to 12 s each on 4 vCPUs.", "VASP, r²SCAN-L relaxation, 2 runs (2 atoms, 3 steps): 95 s (1,458 k-points) and 1.9 min (3,456 k-points) on 4 vCPUs (AMD EPYC).", "VASP, r²SCAN-L single point with band energies (2 atoms, 1,458 k-points, bands at 140 k-points): 47 s on 4 vCPUs (Intel Xeon).", "Together these used 28 vCPU-minutes."]}}